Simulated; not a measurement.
{"series": "Permittivity and gap: perovskite PbTiO₃ with n times 1 Zr for Ti, with its cations in a quasi-random order, stress-free", "what_changes": "the share", "about": "These values are gathered from the members' own records, and the series may have further members that aren't given here. A pair of members is compared in the methods that have both. The methods disagree on it if two put it in opposite orders, each by more than any stated margin, and it's otherwise too close to tell if one is within that margin. Signs are counted likewise. A percentage is null where the mean size is within the margin. Agreement between methods doesn't show that they're right.", "quantities": [{"quantity": "1000 over the mean static permittivity", "methods_and_checks": [{"for": ["n = 0"], "about": "DFT in VASP at 0 K, in small ordered cells, from structures that the learned potential PET-MAD proposed. Each functional has its own relaxations. A ferroelectric cell's permittivity is that of one frozen domain. So a dopant or strain that makes it more polar can lower it here, and yet raise it at room temperature, by bringing the Curie point nearer. No such permittivity has a check against measurements. Of the checks against measurements that bear on such cells, r²SCAN+rVV10 passed 2 and missed 2, as the members' records say."}, {"for": ["n = 1 in 8 formula units, Pb₈Ti₇ZrO₂₄", "n = 2 in 8 formula units, Pb₈Ti₆Zr₂O₂₄", "n = 4 in 8 formula units, Pb₈Ti₄Zr₄O₂₄"], "about": "DFT in VASP at 0 K, in small ordered cells, from structures that the learned potential PET-MAD proposed. Each functional has its own relaxations. A ferroelectric cell's permittivity is that of one frozen domain. So a dopant or strain that makes it more polar can lower it here, and yet raise it at room temperature, by bringing the Curie point nearer. No such permittivity has a check against measurements. Of the checks against measurements that bear on such cells, r²SCAN+rVV10 passed 2 and missed 3, as the members' records say. It missed the check of changes with doping and alloying. A doped cell is one arrangement in one shape of cell, either of which can decide the sign of a change."}, {"for": ["n = 6 in 8 formula units, Pb₈Ti₂Zr₆O₂₄"], "about": "DFT in VASP at 0 K, in small ordered cells, from structures that the learned potential PET-MAD proposed. Each functional has its own relaxations. A ferroelectric cell's permittivity is that of one frozen domain. So a dopant or strain that makes it more polar can lower it here, and yet raise it at room temperature, by bringing the Curie point nearer. No such permittivity has a check against measurements. Of the checks against measurements that bear on such cells, r²SCAN+rVV10 passed 2 and missed 1, as the members' records say. It missed the check of changes with doping and alloying. A doped cell is one arrangement in one shape of cell, either of which can decide the sign of a change."}], "members": [{"member": "n = 0", "note": "By formal charges, its ions' shifts give a polarisation in µC/cm² of 61.8 in r²SCAN+rVV10, 65.4 in PBEsol and 51.2 in the LDA. Its own record lists a doubt.", "r²SCAN+rVV10": 14.6, "PBEsol": 16.2, "LDA": 8.0}, {"member": "n = 1 in 8 formula units, Pb₈Ti₇ZrO₂₄", "note": "By formal charges, its ions' shifts give a polarisation in µC/cm² of 59.1 in r²SCAN+rVV10, 60.8 in PBEsol and 53.1 in the LDA. Its own record lists a doubt.", "r²SCAN+rVV10": 11.2, "PBEsol": 11.7, "LDA": 7.1}, {"member": "n = 2 in 8 formula units, Pb₈Ti₆Zr₂O₂₄", "note": "As the cell repeats, its added Zr atoms form endless rows of sites under 4 Å apart. By formal charges, its ions' shifts give a polarisation in µC/cm² of 61.1 in r²SCAN+rVV10, 62.5 in PBEsol and 58.5 in the LDA. Its own record lists a doubt.", "r²SCAN+rVV10": 11.1, "PBEsol": 11.5, "LDA": 8.7}, {"member": "n = 4 in 8 formula units, Pb₈Ti₄Zr₄O₂₄", "note": "As the cell repeats, its added Zr atoms form an endless network of sites under 4 Å apart. By formal charges, its ions' shifts give a polarisation in µC/cm² of 46.6 in r²SCAN+rVV10, 45.7 in PBEsol and 43.4 in the LDA. Its own record lists a doubt.", "r²SCAN+rVV10": 8.3, "PBEsol": 10.1, "LDA": 10.3}, {"member": "n = 6 in 8 formula units, Pb₈Ti₂Zr₆O₂₄", "note": "As the cell repeats, its remaining Ti atoms form endless rows of sites under 4 Å apart. By formal charges, its ions' shifts give a polarisation in µC/cm² of 43.3 in r²SCAN+rVV10, 43 in PBEsol and 41.2 in the LDA. Its own record lists a doubt.", "r²SCAN+rVV10": 10.5, "PBEsol": 11.5, "LDA": 12.0}], "agreement": {"margin": 0.4, "all methods": {"on_each_member's_sign": {"agree": 5, "disagree": 0}, "on_each_pair's_order": {"agree": 2, "disagree": 7, "too_close_to_tell": 1}}, "PBEsol against r²SCAN+rVV10": {"on_each_member's_sign": {"agree": 5, "disagree": 0}, "on_each_pair's_order": {"agree": 7, "disagree": 0, "too_close_to_tell": 3}, "mean_difference": 1.06, "mean_absolute_difference_as_percent_of_the_mean_size": 9.5, "mean_absolute_difference_in_changes_between_members_as_percent_of_their_mean_size": 29.3}, "LDA against r²SCAN+rVV10": {"on_each_member's_sign": {"agree": 5, "disagree": 0}, "on_each_pair's_order": {"agree": 2, "disagree": 7, "too_close_to_tell": 1}, "mean_difference": -1.92, "mean_absolute_difference_as_percent_of_the_mean_size": 29.8, "mean_absolute_difference_in_changes_between_members_as_percent_of_their_mean_size": 171.4}}}, {"quantity": "the permittivity between fields of ±1 MV/cm along the most polarisable axis", "methods_and_checks": [{"for": ["n = 0"], "about": "DFT in VASP at 0 K, in small ordered cells, from structures that the learned potential PET-MAD proposed. Each functional has its own relaxations. Of the checks against measurements that bear on such cells, r²SCAN+rVV10 passed none and missed 1, as the members' records say."}, {"for": ["n = 1 in 8 formula units, Pb₈Ti₇ZrO₂₄", "n = 2 in 8 formula units, Pb₈Ti₆Zr₂O₂₄", "n = 4 in 8 formula units, Pb₈Ti₄Zr₄O₂₄"], "about": "DFT in VASP at 0 K, in small ordered cells, from structures that the learned potential PET-MAD proposed. Each functional has its own relaxations. Of the checks against measurements that bear on such cells, r²SCAN+rVV10 passed none and missed 1, as the members' records say. A doped cell is one arrangement in one shape of cell, either of which can decide the sign of a change."}, {"for": ["n = 6 in 8 formula units, Pb₈Ti₂Zr₆O₂₄"], "about": "DFT in VASP at 0 K, in small ordered cells, from structures that the learned potential PET-MAD proposed. Each functional has its own relaxations. For such cells it has no check against measurements. A doped cell is one arrangement in one shape of cell, either of which can decide the sign of a change."}], "members": [{"member": "n = 0", "note": "Its own record lists a doubt.", "r²SCAN+rVV10": 89.8, "PBEsol": 81.0, "LDA": 165.0}, {"member": "n = 1 in 8 formula units, Pb₈Ti₇ZrO₂₄", "note": "Its own record lists a doubt.", "r²SCAN+rVV10": 120.0, "PBEsol": 114.0, "LDA": 183.0}, {"member": "n = 2 in 8 formula units, Pb₈Ti₆Zr₂O₂₄", "note": "As the cell repeats, its added Zr atoms form endless rows of sites under 4 Å apart. Its own record lists a doubt.", "r²SCAN+rVV10": 121.0, "PBEsol": 116.0, "LDA": 151.0}, {"member": "n = 4 in 8 formula units, Pb₈Ti₄Zr₄O₂₄", "note": "As the cell repeats, its added Zr atoms form an endless network of sites under 4 Å apart. The field switches it in every functional. Its own record lists a doubt.", "r²SCAN+rVV10": 351.0, "PBEsol": 391.0, "LDA": 413.0}, {"member": "n = 6 in 8 formula units, Pb₈Ti₂Zr₆O₂₄", "note": "As the cell repeats, its remaining Ti atoms form endless rows of sites under 4 Å apart. Its own record lists a doubt.", "r²SCAN+rVV10": 129.0, "PBEsol": 109.0, "LDA": 102.0}], "agreement": {"margin": 10.5, "all methods": {"on_each_member's_sign": {"agree": 5, "disagree": 0}, "on_each_pair's_order": {"agree": 5, "disagree": 2, "too_close_to_tell": 3}}, "PBEsol against r²SCAN+rVV10": {"on_each_member's_sign": {"agree": 5, "disagree": 0}, "on_each_pair's_order": {"agree": 7, "disagree": 0, "too_close_to_tell": 3}, "mean_difference": 0.04, "mean_absolute_difference_as_percent_of_the_mean_size": 9.8, "mean_absolute_difference_in_changes_between_members_as_percent_of_their_mean_size": 23.3}, "LDA against r²SCAN+rVV10": {"on_each_member's_sign": {"agree": 5, "disagree": 0}, "on_each_pair's_order": {"agree": 5, "disagree": 2, "too_close_to_tell": 3}, "mean_difference": 40.6, "mean_absolute_difference_as_percent_of_the_mean_size": 31.7, "mean_absolute_difference_in_changes_between_members_as_percent_of_their_mean_size": 44.7}}}, {"quantity": "the gap, in eV", "methods_and_checks": [{"for": ["n = 0"], "about": "DFT in VASP at 0 K, in small ordered cells, from structures that the learned potential PET-MAD proposed. Each functional has its own relaxations, but for the hybrids and any G₀W₀, which are on the r²SCAN+rVV10 structures. Of the checks against measurements that bear on such cells, HSE06 passed 1 and missed none, as the members' records say."}, {"for": ["n = 1 in 8 formula units, Pb₈Ti₇ZrO₂₄", "n = 2 in 8 formula units, Pb₈Ti₆Zr₂O₂₄", "n = 4 in 8 formula units, Pb₈Ti₄Zr₄O₂₄", "n = 6 in 8 formula units, Pb₈Ti₂Zr₆O₂₄"], "about": "DFT in VASP at 0 K, in small ordered cells, from structures that the learned potential PET-MAD proposed. Each functional has its own relaxations, but for the hybrids and any G₀W₀, which are on the r²SCAN+rVV10 structures. Of the checks against measurements that bear on such cells, HSE06 passed 1 and missed none, as the members' records say. A doped cell is one arrangement in one shape of cell, either of which can decide the sign of a change."}], "members": [{"member": "n = 0", "note": "Its own record lists a doubt.", "r²SCAN+rVV10": 2.06, "PBEsol": 1.7, "LDA": 1.53, "HSE06": 2.97, "dielectric-dependent hybrid": 2.84}, {"member": "n = 1 in 8 formula units, Pb₈Ti₇ZrO₂₄", "note": "Its own record lists a doubt.", "r²SCAN+rVV10": 2.06, "PBEsol": 1.7, "LDA": 1.56, "HSE06": 2.98, "dielectric-dependent hybrid": 2.86}, {"member": "n = 2 in 8 formula units, Pb₈Ti₆Zr₂O₂₄", "note": "As the cell repeats, its added Zr atoms form endless rows of sites under 4 Å apart. Its own record lists a doubt.", "r²SCAN+rVV10": 2.42, "PBEsol": 2.03, "LDA": 1.91, "HSE06": 3.35, "dielectric-dependent hybrid": 3.26}, {"member": "n = 4 in 8 formula units, Pb₈Ti₄Zr₄O₂₄", "note": "As the cell repeats, its added Zr atoms form an endless network of sites under 4 Å apart. Its own record lists a doubt.", "r²SCAN+rVV10": 2.87, "PBEsol": 2.51, "LDA": 2.36, "HSE06": 3.75, "dielectric-dependent hybrid": 3.7}, {"member": "n = 6 in 8 formula units, Pb₈Ti₂Zr₆O₂₄", "note": "As the cell repeats, its remaining Ti atoms form endless rows of sites under 4 Å apart. Its own record lists a doubt.", "r²SCAN+rVV10": 3.16, "PBEsol": 2.71, "LDA": 2.62, "HSE06": 3.88, "dielectric-dependent hybrid": 3.9}], "agreement": {"margin": 0.02, "all methods": {"on_each_member's_sign": {"agree": 5, "disagree": 0}, "on_each_pair's_order": {"agree": 9, "disagree": 0, "too_close_to_tell": 1}}, "PBEsol against r²SCAN+rVV10": {"on_each_member's_sign": {"agree": 5, "disagree": 0}, "on_each_pair's_order": {"agree": 9, "disagree": 0, "too_close_to_tell": 1}, "mean_difference": -0.384, "mean_absolute_difference_as_percent_of_the_mean_size": 15.3, "mean_absolute_difference_in_changes_between_members_as_percent_of_their_mean_size": 7.0}, "LDA against r²SCAN+rVV10": {"on_each_member's_sign": {"agree": 5, "disagree": 0}, "on_each_pair's_order": {"agree": 9, "disagree": 0, "too_close_to_tell": 1}, "mean_difference": -0.518, "mean_absolute_difference_as_percent_of_the_mean_size": 20.6, "mean_absolute_difference_in_changes_between_members_as_percent_of_their_mean_size": 3.3}, "HSE06 against r²SCAN+rVV10": {"on_each_member's_sign": {"agree": 5, "disagree": 0}, "on_each_pair's_order": {"agree": 9, "disagree": 0, "too_close_to_tell": 1}, "mean_difference": 0.872, "mean_absolute_difference_as_percent_of_the_mean_size": 34.7, "mean_absolute_difference_in_changes_between_members_as_percent_of_their_mean_size": 15.3}, "dielectric-dependent hybrid against r²SCAN+rVV10": {"on_each_member's_sign": {"agree": 5, "disagree": 0}, "on_each_pair's_order": {"agree": 9, "disagree": 0, "too_close_to_tell": 1}, "mean_difference": 0.798, "mean_absolute_difference_as_percent_of_the_mean_size": 31.7, "mean_absolute_difference_in_changes_between_members_as_percent_of_their_mean_size": 8.3}}}]}